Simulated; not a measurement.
{"formula": "ZnInGa4", "space_group": "C2/m", "property": "electric field gradients and quadrupole couplings", "method": {"name": "r²SCAN", "program": "dft", "known_error": "In our tests on 74 crystals, 83 quadrupole couplings of various elements lay typically 10% from the measured ones, and within 25% four times in five, though small ones can be far off."}, "notes": ["The gradients are for atoms at rest. Vzz is the tensor's principal value of largest size. A coupling is the size of eQVzz/h, for the isotope's tabulated quadrupole moment Q (Stone, IAEA, INDC(NDS)-0833, 2021). A site's number counts its element's sites in the structure's order.", "Spin–orbit coupling is left out, which can move the gradients at and beside In. In our tests it moved some heavy elements' by next to nothing, and Bi's in Bi₂Se₃ by over half."], "caution": "Some of these results are doubtful; see the notes after them.", "values": {"sites": {"Zn": {"Vzz_1e21_V_per_m2": -4.06, "asymmetry": 0.14, "isotope": "67Zn", "quadrupole_coupling_size_MHz": 12.0, "highest_NQR_line_MHz": 3.58}, "In": {"Vzz_1e21_V_per_m2": -2.41, "asymmetry": 0.13, "isotope": "115In", "quadrupole_coupling_size_MHz": 45.1, "highest_NQR_line_MHz": 7.5}, "Ga1": {"Vzz_1e21_V_per_m2": -2.54, "asymmetry": 0.49, "Vzz_axis": "at 90° to its shortest bond (to Ga)", "isotope": "69Ga", "quadrupole_coupling_size_MHz": 10.5, "highest_NQR_line_MHz": 5.44}, "Ga2": {"Vzz_1e21_V_per_m2": 2.64, "asymmetry": 0.24, "Vzz_axis": "along b", "isotope": "69Ga", "quadrupole_coupling_size_MHz": 10.9, "highest_NQR_line_MHz": 5.51}, "Ga3": {"Vzz_1e21_V_per_m2": 3.91, "asymmetry": 0.75, "Vzz_axis": "at 67° to its shortest bond (to Ga)", "isotope": "69Ga", "quadrupole_coupling_size_MHz": 16.2, "highest_NQR_line_MHz": 8.82}}}, "structure": {"cell": {"a": 16.115, "b": 5.927, "c": 6.269, "beta": 129.1}, "sites": [["Zn", "4i", 0.0606, 0, 0.76], ["In", "4i", 0.3378, 0, 1.015], ["Ga", "4g", 0, 0.279, 0], ["Ga", "4i", 0.1909, 0, 0.2886], ["Ga", "8j", 0.1385, 0.2469, 0.554]], "relaxed_in": "r²SCAN", "starting_structure": "a calculated one from the Alexandria database"}, "ground_state": {"method": "r²SCAN", "program": "dft", "energy_above_hull_meV_per_atom": 95, "magnetic_order": "none"}, "notes_on_the_results": {"notes": ["At Ga1, a coarser mesh of k-points changes the gradient by 6%.", "At Ga2, a coarser mesh of k-points changes the gradient by 7%.", "By Löwdin's projections, Ga1's p orbital along the axis of Vzz holds 0.74 electrons, and the two across it 0.70 each on average; Ga2's p orbital along the axis of Vzz holds 0.60 electrons, and the two across it 0.67 each on average; Ga3's p orbital along the axis of Vzz holds 0.61 electrons, and the two across it 0.76 each on average. These counts move charge from anions to cations, so they compare only between sites with like neighbours, and to about 0.03 electron. In our tests an imbalance of under 0.2 electron followed the gradient poorly.", "At Zn and In, a coarser mesh of k-points may change the gradient by up to a quarter, or by 0.04 × 10²¹ V/m² where it is small.", "The remaining notes are on the crystal's structure and ground state.", "The crystal's relaxation moved far from the starting structure."]}, "run_times": {"this_property": ["r²SCAN single point with electric field gradients, 2 runs (12 atoms): 17 s (864 k-points) and 18 s (392 k-points) on 16 vCPUs.", "r²SCAN single point (12 atoms, 392 k-points): 11 s on 16 vCPUs (AMD EPYC).", "Together these used 12 vCPU-minutes."]}}